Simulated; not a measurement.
{"formula": "K2Ge(IO3)6", "space_group": "R-3", "property": "point defect", "of": {"defect": "Al on Ge's site"}, "method": {"name": "r²SCAN supercell at one k-point, searched from several starting structures in PBEsol, relaxed in VASP, given its energies by single points in our DFT code, corrected for its size, and set against HSE06's band edges", "program": "VASP 6.6.1 for the supercells' structures, with our DFT code for their energies, our DFT code for the band edges and the permittivity, and pydefect 0.10.1 for the correction", "known_error": "Twenty-four acceptors' levels were 0.26 eV from measured ones on average, and mostly too deep, and localised holes were up to 0.8 eV too deep; formation energies were 0.5 eV off for Schottky and Frenkel pairs, nearly all in halides, and a like calculation of neutral oxygen vacancies was 0.8 eV off. All those tests but the oxygen vacancies' had VASP's energies for the supercells, and not our DFT code's. The cells weren't relaxed again in our DFT code, which would usually change the energies only slightly. A capture's relaxation and emission peak are more sensitive to that."}, "notes": ["Charges from +3 to −1 were calculated, in a supercell of 54 atoms whose images lie 10.0 Å apart. There, at one mean-value k-point, away from Γ, VASP relaxed 15 defect structures with PBEsol, and then, with r²SCAN, the best at each charge that the defect held. A relaxation stops, often at its first step in the second functional, once it is predicted to gain under 4 meV more in the first or 8 meV in the second, and that gain is counted. One that runs out of steps may have up to 50 meV left. The size correction (after Kumagai and Oba) uses a static permittivity of 11.4 to 13.1 by axis.", "The remaining notes are on the crystal's structure and ground state.", "The gap in r²SCAN is typically 20 to 30% too narrow, by our tests."], "caution": "Some of these results are doubtful; see the notes after them.", "structure": {"cell": {"a": 11.167, "c": 11.394}, "sites": [["K", "6c", 0, 0, 0.3244], ["Ge", "3a", 0, 0, 0], ["I", "18f", 0.0208, 0.4104, 0.7742], ["O", "18f", 0.0532, 0.5716, 0.3611], ["O", "18f", 0.0641, 0.5362, 0.1205], ["O", "18f", 0.0794, 0.1556, 0.1013]], "relaxed_in": "r²SCAN", "starting_structure": "a measured one from the Crystallography Open Database"}, "values": {"host_band_gap_eV": 4.53, "stable_charges": null, "transition_levels": [{"charges": "+2/+1", "above_valence_band_eV": null, "below_conduction_band_eV": null}, {"charges": "+1/0", "above_valence_band_eV": null, "below_conduction_band_eV": null}, {"charges": "0/-1", "above_valence_band_eV": 0.84, "below_conduction_band_eV": 3.69, "kind": "hole localised at the defect"}], "formation_energy_with_fermi_level_at_valence_band_top_eV": {"+2": null, "+1": null, "0": 0.7, "-1": 1.54}, "formation_energy_with_fermi_level_in_mid_gap_eV": -0.72, "growth_for_these_energies": {"chemical_potentials_from_elements_at_0_K_eV": {"Al": -8.34, "Ge": -5.45}, "in_equilibrium_with": ["solid GeO₂ from the Materials Project", "solid KIO₃ from the Materials Project", "solid K₃Al(IO₃)₆ (structure by analogy)"]}, "unpaired_electrons": {"+2": null, "+1": 0, "0": 1, "-1": 0}, "capture_of_a_carrier": {"charge_before": 0, "captures": "electron", "zero_phonon_line_eV": 3.69, "relaxation_energy_eV": 1.46, "mean_phonon_energy_meV": 48, "huang_rhys_factor": 30.6, "classical_barrier_to_nonradiative_capture_eV": 0.85, "emission_peak_if_radiative_eV": 2.22, "emission_width_at_300_K_eV": 0.73}}, "ground_state": {"method": "r²SCAN", "program": "our DFT code", "energy_above_hull_meV_per_atom": 0, "magnetic_order": "none"}, "notes_on_the_results": {"notes": ["Aligned by the mean electrostatic potential, HSE06's valence-band top lies 0.61 eV below r²SCAN's, and its conduction-band bottom 0.28 eV above r²SCAN's, whose gap is 3.64 eV with the supercell's settings. These values leave out spin–orbit coupling, which narrows the ground state's gap by 0.05 eV. Unless it is said below, a deep level stays put while those edges move, so its depth changes by that edge's shift.", "The formation energies and levels are from single points in our DFT code with r²SCAN, at the same k-point, on the structures that VASP relaxed: the perfect cell's and the defect's at charges of +3, +2, +1, 0 and −1, and also as the trapped hole distorts it. The elements' energies are our DFT code's too, as the chemical potentials are. The structures, the spins, the orbitals that decide which states count and the relaxation that follows a capture are VASP's. So are r²SCAN's own gap and band edges above, and the energy by which the perfect crystal traps a carrier, which therefore compares only roughly with the energies here.", "At the level (0/−1) the hole is localised on a pair of O that were 2.70 Å apart. Its energy is taken from the orbital that it empties, in the distorted cell with that orbital filled, since r²SCAN would spread it out, and moves with the valence-band top from r²SCAN to HSE06.", "At a charge of −1, it has 6 O at 1.89 Å, where Ge had 6 O at 1.90 Å. At a charge of +2, with one unpaired electron and 91% of the atoms' spin on two O, it has 6 O at 1.80 to 2.04 Å, where Ge had 6 O at 1.90 Å, and lies 0.4 Å off the site, and one O atom has moved 0.9 Å off its site, and two O have formed a bond of 1.36 Å. At a charge of 0 the defect has the localised hole. It is shared by two O, which close from 2.70 to 2.33 Å and hold 48% and 42% of its orbital. Another bond of 2.51 Å, between one I and one O, shortens by 0.22 Å.", "At a charge of +1 it or the atoms near it can rearrange, but the best such structure that was found misses being stable by 0.59 eV where it comes nearest: it has 6 O at 1.81 to 1.97 Å, where Ge had 6 O at 1.90 Å, and lies 0.3 Å off the site, and one O atom has moved 0.8 Å off its site, and two O have formed a bond of 1.52 Å.", "By these energies the crystal can't form from I₂ and O₂ at 1000 K and 1 bar (−1.06 eV for I and −1.10 eV for O), so the growth that needs the least of those gases is taken, whether or not it is the best.", "At a charge of 0 the defect can capture an electron from the conduction-band bottom, which frees 3.69 eV. The atoms then move, by 4.5 amu^½ Å in mass-weighted distance, and give 1.46 eV to phonons, so the emission peaks at 2.22 eV. Of that relaxation, 0.33 eV is the correction for the cell's size, mostly for the ions' polarisation beyond it. The motion and its forces are only those within the cell. By the forces that set off that motion, the phonons' mean energy is 48 meV, and so the Huang–Rhys factor is 31. That makes the band 0.62 eV wide at half its height in the cold, and 0.73 eV at 300 K. The two states' parabolas cross 0.85 eV up, which is the classical barrier to capture without light. Any error in HSE06's gap passes into these energies. Stiff modes rule the phonons' mean energy, so the Huang–Rhys factor is a lower bound. The electron is taken from its band's edge, though by this method it first traps itself in this crystal, by 0.90 eV, which would lower the zero-phonon line by as much. In our tests in GaN, this method's emission peaks were 0.15 to 0.9 eV too low.", "The closed shell at a charge of +1 came out unstable beside a stable open one, from whose structure it wasn't started. So a lower form or spin of it may have been missed, and its energy and levels aren't settled. By this method a hole also traps itself in the perfect crystal, by 0.50 eV, so no more than the rest of its depth binds it to the defect.", "These numbers aren't settled, and are only for information. With the Fermi level at the valence-band top, the formation energy came out at 0.51 eV at a charge of +1.", "With the Fermi level near enough to the valence-band top, or less than 2.98 eV below the conduction-band bottom, its energy is below zero, so it would form until it had pushed the Fermi level back.", "Only the nearest neighbours are listed, so longer bonds may be left out. HSE06 often makes so wide a gap too narrow, by a few tenths of an eV or, in the widest, by over 2 eV, so levels may lie further from one edge or both than is given, and one just inside the true gap may be missed. The edges' error also passes into the formation energies of charged states, and of those with a shallow or localised carrier.", "With two or more holes, this defect may have a lower structure than the search found, since two O atoms can then bond, and not every pair was tried. So the values that this is likeliest to change aren't given, and the others are for the structures that were found.", "At one or more charges, the potentials at the distant atoms, on which the correction for the supercell's size is aligned, disagree among themselves. So that correction is unusually uncertain there, and the values that it's likeliest to spoil aren't given."]}, "run_times": {"this_property": ["Our DFT code, HSE06 single point with band energies (27 atoms, 3×3×3 k-mesh, bands at 2 k-points): 2.0 min on 16 vCPUs (Intel Xeon).", "Our DFT code, r²SCAN single point with band energies (27 atoms, 54 k-points, bands at 4 k-points): 11 s on 16 vCPUs (Intel Xeon).", "Our DFT code, r²SCAN DFPT Γ-point phonons, permittivity and Born charges with their ground state (27 atoms, 3×3×3 k-mesh, further k-points of its own for the field's response): 81 s on 16 vCPUs (Intel Xeon).", "pydefect, finite-size charge corrections, 21 runs: 1 to 4 s each on 4 vCPUs (AMD EPYC), summing to 49 s.", "Our DFT code, r²SCAN single point, 7 runs (54 atoms, 1 k-point): from 14 s (charged cell) to 2.4 min (spin-polarised, charged cell) on 4 vCPUs (Intel Xeon), summing to 6.8 min.", "Our DFT code, r²SCAN single point with band energies (27 atoms, 54 k-points, bands at 12 k-points): 36 s on 4 vCPUs (Intel Xeon).", "Its runs, timed or not, include those on the perfect crystal, and any on an element, but not those behind its hull of competing phases."]}}